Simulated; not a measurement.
{"series": "Adatoms on W(110) with Ru in a quarter of its top layer", "what_changes": "the adatom", "about": "These values are gathered from the members' own records, and the series may have further members that aren't given here. A pair of members is compared in the methods that have both. The methods disagree on it if two put it in opposite orders, each by more than any stated margin, and it's otherwise too close to tell if one is within that margin. Signs are counted likewise. A percentage is null where the mean size is within the margin. Agreement between methods doesn't show that they're right.", "quantities": [{"quantity": "barrier for hopping, in the easiest direction, in eV", "methods_and_checks": ["Plane-wave PAW in the DFT code. Sites and paths were searched on a learned potential that was corrected to each member's first method, and were converged in every semilocal one, while any hybrid's values are single points. A barrier for hopping is the highest saddle on the lowest route that was found from the adatom's lowest site to a copy of it, less that site's energy. On flat faces, mostly of metals, r²SCAN+rVV10's barriers have a median error of 26% against 87 measurements, which misses our mark of 20%. No strained, capped, alloyed or partly covered metal was among them."], "members": [{"member": "Cu", "r²SCAN+rVV10": 0.37, "PBEsol": 0.372, "RPBE": 0.261}, {"member": "Mo", "r²SCAN+rVV10": 1.019, "PBEsol": 1.064, "RPBE": 0.958}, {"member": "Ru", "r²SCAN+rVV10": 1.006, "PBEsol": 0.999, "RPBE": 0.993}, {"member": "W", "r²SCAN+rVV10": 1.298, "PBEsol": 1.33, "RPBE": 1.187}], "agreement": {"margin": 0.02, "all methods": {"on_each_member's_sign": {"agree": 4, "disagree": 0}, "on_each_pair's_order": {"agree": 5, "disagree": 1}}, "PBEsol against r²SCAN+rVV10": {"on_each_member's_sign": {"agree": 4, "disagree": 0}, "on_each_pair's_order": {"agree": 5, "disagree": 0, "too_close_to_tell": 1}, "mean_difference": 0.018, "mean_absolute_difference_as_percent_of_the_mean_size": 2.3, "mean_absolute_difference_in_changes_between_members_as_percent_of_their_mean_size": 6.6}, "RPBE against r²SCAN+rVV10": {"on_each_member's_sign": {"agree": 4, "disagree": 0}, "on_each_pair's_order": {"agree": 5, "disagree": 0, "too_close_to_tell": 1}, "mean_difference": -0.0735, "mean_absolute_difference_as_percent_of_the_mean_size": 8.0, "mean_absolute_difference_in_changes_between_members_as_percent_of_their_mean_size": 12.2}}}, {"quantity": "adsorption energy, in eV", "methods_and_checks": ["Plane-wave PAW in the DFT code. Sites and paths were searched on a learned potential that was corrected to each member's first method, and were converged in every semilocal one, while any hybrid's values are single points. An adsorption energy is from the clean slab and the free atom, and is negative where the atom binds. Against 26 measured adsorption energies of metal atoms, nearly all on metals, r²SCAN+rVV10's median error is 26% (0.53 eV; always guessing the measured median gives 15%), and it binds too strongly in 21. That misses our mark of 10%."], "members": [{"member": "Cu", "r²SCAN+rVV10": -3.917, "PBEsol": -3.876, "RPBE": -3.04}, {"member": "Mo", "r²SCAN+rVV10": -5.109, "PBEsol": -6.168, "RPBE": -4.924}, {"member": "Ru", "r²SCAN+rVV10": -6.553, "PBEsol": -7.465, "RPBE": -6.063}, {"member": "W", "r²SCAN+rVV10": -6.852, "PBEsol": -7.672, "RPBE": -6.356}], "agreement": {"margin": 0.02, "all methods": {"on_each_member's_sign": {"agree": 4, "disagree": 0}, "on_each_pair's_order": {"agree": 6, "disagree": 0}}, "PBEsol against r²SCAN+rVV10": {"on_each_member's_sign": {"agree": 4, "disagree": 0}, "on_each_pair's_order": {"agree": 6, "disagree": 0}, "mean_difference": -0.687, "mean_absolute_difference_as_percent_of_the_mean_size": 12.6, "mean_absolute_difference_in_changes_between_members_as_percent_of_their_mean_size": 33.1}, "RPBE against r²SCAN+rVV10": {"on_each_member's_sign": {"agree": 4, "disagree": 0}, "on_each_pair's_order": {"agree": 6, "disagree": 0}, "mean_difference": 0.512, "mean_absolute_difference_as_percent_of_the_mean_size": 9.1, "mean_absolute_difference_in_changes_between_members_as_percent_of_their_mean_size": 20.3}}}]}